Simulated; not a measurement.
{"formula": "Ta2Ni3Pt4", "space_group": "C2/m", "property": "relaxed structure and formation energy", "method": {"name": "r²SCAN", "program": "dft", "known_error": "On alloys and other crystals with few anions or none in our tests, it missed measured formation enthalpies by 0.05 eV per atom and volumes by 1.5% on average. Its competing phases and elements may have used any of our builds. Put on one zero, their energies agreed within 0.13 meV per atom in nine of ten, but about one magnetic run in fifty ended in another state."}, "notes": ["A learned potential took the relaxation's first steps, and DFT finished it. No distortion of lower symmetry was looked for, except any that an order of spins or orbitals brings, so the crystal may be unstable against one.", "The values with spin–orbit coupling rest on a further run, with no atom moved. All the others leave it out.", "The hull is built from a list of measured and predicted phases of these elements, in the same method. Most of those were relaxed by a learned potential and then loosely by DFT, which in a few left the potential's cell as it was.", "In our tests the cohesive energies of 22 transition metals missed by 0.4 eV per atom on average, and a compound carries its elements' errors in proportion.", "The states at the Fermi level are averaged over about 0.1 eV.", "A label such as Ni1 counts that element's sites, in the structure's order.", "The formation energy is relative to bcc Ta, ferromagnetic fcc Ni and fcc Pt.", "Our list of phases has no other structure of this formula, so none was compared."], "structure": {"cell": {"a": 8.695, "b": 3.841, "c": 8.045, "beta": 109.58}, "sites": [["Ta", "4i", 0.3258, 0, 0.7666], ["Ni", "2a", 0, 0, 0], ["Ni", "4i", 0.3349, 0, 0.449], ["Pt", "4i", 0.0122, 0, 0.3371], ["Pt", "4i", 0.3368, 0, 0.1115]], "relaxed_in": "r²SCAN", "before_relaxation": {"source": "a calculated one from the Alexandria database", "space_group": "C2/m", "cell": {"a": 8.783, "b": 3.875, "c": 8.123, "beta": 109.84}, "sites": [["Ta", "4i", 0.3261, 0, 0.7673], ["Ni", "2a", 0, 0, 0], ["Ni", "4i", 0.335, 0, 0.4485], ["Pt", "4i", 0.0124, 0, 0.3371], ["Pt", "4i", 0.3371, 0, 0.1115]]}}, "values": {"formation_energy_eV_per_atom": -0.57, "energy_above_hull_meV_per_atom": 52, "cohesive_energy_eV_per_atom": 6.41, "band_gap_eV": 0.0, "states_at_fermi_level_per_eV_per_atom": 0.6, "unenhanced_sommerfeld_coefficient_mJ_per_K2_per_mol_of_atoms": 1.42, "density_g_per_cm3": 17.29, "volume_Å3_per_atom": 14.06, "magnetic_order": "none", "formation_energy_with_spin_orbit_eV_per_atom": -0.567, "band_gap_with_spin_orbit_eV": 0.0, "states_at_fermi_level_with_spin_orbit_per_eV_per_atom": 0.61, "dimensions_of_bonding": 3, "is_polar": false, "nearest_neighbours_Å": {"Ta–Ni": 2.58, "Ni–Pt": 2.62}, "neighbours": {"Ta": "5 Ni (1 at 2.58, 2 at 2.65 and 2 at 2.76 Å) and 7 Pt at 2.68 to 2.77 Å [cuboctahedron]", "Ni1": "8 Pt (2 at 2.68, 4 at 2.71 and 2 at 2.76 Å) and 4 Ta at 2.76 Å [cuboctahedron]", "Ni2": "3 Ta (1 at 2.58 and 2 at 2.65 Å), 6 Pt at 2.62 to 2.79 Å and 3 Ni at 2.71 Å [cuboctahedron]", "Pt1": "6 Ni at 2.62 to 2.79 Å, 3 Ta (2 at 2.68 and 1 at 2.77 Å) and 3 Pt (1 at 2.70 and 2 at 2.73 Å) [cuboctahedron]", "Pt2": "4 Ni (2 at 2.71, 1 at 2.72 and 1 at 2.76 Å), 4 Pt (2 at 2.71 and 2 at 2.73 Å) and 4 Ta (1 at 2.74, 2 at 2.75 and 1 at 2.76 Å) [cuboctahedron]"}, "shortest_distances_of_other_pairs_Å": {"Ta–Ta": 3.84}, "lowest_mixture_of_other_formulas": [{"formula": "TaNiPt2", "space_group": "Pmmn", "share_of_atoms": 0.889, "formation_energy_eV_per_atom": -0.699, "structure_is_from": "OQMD"}, {"formula": "Ni", "share_of_atoms": 0.111}], "energy_above_that_mixture_meV_per_atom": 52}, "notes_on_the_results": {"notes": ["No lower state came from starting with parallel or opposed spins."]}, "run_times": {"relaxation_and_ground_state": ["The learned potential PET-OMat, first guess at the structure, which DFT may not use (9 atoms): 12 s on 4 vCPUs (AMD EPYC).", "r²SCAN single point, 8 runs (9 atoms): from 11 s (240 k-points, light settings) to 33 s (240 k-points, spin-polarised, light settings) on 4 vCPUs (AMD EPYC), summing to 2.6 min.", "r²SCAN single point, 4 runs: from 10 s (9 atoms, 675 k-points) to 21 s (18 atoms, 160 k-points, spin-polarised, light settings) on 16 vCPUs (AMD EPYC), summing to 66 s.", "r²SCAN relaxation (9 atoms, 300 k-points, 6 steps): 13 s on 16 vCPUs (AMD EPYC).", "r²SCAN single point with band energies (9 atoms, 384 k-points, bands at 482 k-points): 14 s on 16 vCPUs (AMD EPYC).", "r²SCAN single point with density of states (9 atoms, 144 k-points, 1,152-point k-mesh for the density of states): 8 s on 16 vCPUs (AMD EPYC).", "r²SCAN+SOC single point with density of states (9 atoms, 144 k-points, 1,152-point k-mesh for the density of states): 32 s on 16 vCPUs (AMD EPYC).", "Together these used 47 vCPU-minutes."]}}